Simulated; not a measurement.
{"formula": "FrTlNiF6", "space_group": "Imma", "property": "altermagnetism and spin splitting", "method": {"name": "r²SCAN+U (U = 2.4 eV on Ni)", "program": "dft", "known_error": "Its classing of a given order agreed with a second analysis for all 137 antiferromagnets in our tests, and r²SCAN overstated the largest splitting by 40% in the one metal that we set against photoemission (Yang et al., arXiv:2405.12575)."}, "notes": ["The remaining notes are on the crystal's structure and ground state.", "Nearly all the compounds of Fr from which the hull is built are copies of like elements' compounds, so a missing competing phase is likelier than usual.", "In our tests on five chlorides and bromides, the gap in r²SCAN with a U was up to 1.5 eV too narrow. We have tested no fluoride, whose gap may be several eV too narrow.", "r²SCAN+U can choose the wrong magnetic order, or give one to a crystal that really has none."], "structure": {"cell": {"a": 7.567, "b": 7.941, "c": 10.666}, "sites": [["Fr", "4e", 0, 0.25, 0.5922], ["Tl", "4a", 0, 0, 0], ["Ni", "4c", 0.25, 0.25, 0.25], ["F", "4e", 0, 0.25, 0.2959], ["F", "4e", 0, 0.25, 0.9056], ["F", "16j", 0.2164, 0.0685, 0.1197]], "relaxed_in": "r²SCAN+U (U = 2.4 eV on Ni)", "starting_structure": "a guess, made by putting other elements into another crystal's structure, with its cell estimated from like compounds, by learned potentials and a fit to DFT's volumes"}, "values": {"is_altermagnet": true, "largest_spin_moment_within_a_sphere_μB": 1.73, "wave_type": "d", "mean_splitting_in_the_top_1_eV_of_filled_states_eV": 0.017, "mean_splitting_in_the_bottom_1_eV_of_empty_states_eV": 0.027, "largest_splitting_in_those_filled_states_eV": 0.214, "is_clearly_below_other_sorts_of_order": true, "best_other_order_less_best_altermagnet_meV_per_magnetic_atom": 0.8}, "ground_state": {"method": "r²SCAN+U", "program": "dft", "energy_above_hull_meV_per_atom": 0, "magnetic_order": "antiferromagnetic"}, "notes_on_the_results": {"notes": ["In the calculated order, spins are opposed in all of the Ni–Ni pairs at 3.78 Å. The real crystal's pattern can be another.", "It is an altermagnet, of d-wave type. No translation or inversion takes one spin's atoms to the other's, but a twofold rotation does. So the two spins' bands are split, with a sign that changes across two surfaces through Γ. Of the orders that were searched, the best that isn't an altermagnet lies 0.8 meV per Ni higher. That compares the best order of each sort on the structure and k-points of the search's rougher runs, and so leaves out what each gains by relaxing. An order that alternates from cell to cell is no altermagnet. For each of the 4 distinct ways to double the cell, the one that is most like this order was also run, with no atom moved from this order's own relaxed structure. The lowest of those, which alternates across the (011) planes, lies 0.8 meV per Ni higher. The energy that is given for the best other order counts the lowest of the doubled cells too.", "The splittings leave out spin–orbit coupling, and are between each band and the same band of the other spin at its k-point. A mean splitting is over a mesh of 251 k-points that is skewed to keep off the planes where symmetry allows no splitting. The largest splitting found in the top 1 eV of the filled states is 0.21 eV, between −0.87 and −0.65 eV from the valence top, at the zone-boundary point k = (0.5, 0, 0.5). Bands are paired in order of energy, which understates a splitting where they cross. Here k is in the reciprocal axes of the conventional cell."]}, "run_times": {"this_property": ["r²SCAN+U single point with band energies (18 atoms, 5×5×5 k-mesh, bands at 125 k-points, spin-polarised): 1.8 min on 16 vCPUs (Intel Xeon).", "r²SCAN+U single point, 5 runs (spin-polarised): from 29 s (18 atoms, 4×4×4 k-mesh) to 1.9 min (36 atoms, 32 k-points) on 16 vCPUs (Intel Xeon), summing to 6.0 min.", "Together these used 2.1 vCPU-hours."]}}